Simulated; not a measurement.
{"formula": "CaRh2Ga3", "space_group": "Cmcm", "property": "optical response and colour of a metal", "method": {"name": "r²SCAN", "program": "dft", "known_error": "In our tests on 21 metals, its reflectance near 633 nm missed the measured one by 4 percentage points in the median, but by 19 to 28 in copper, TiN and AuAl₂, and in an earlier test by 38 in VN."}, "notes": ["The spectrum is that of independent particles, without local fields or spin–orbit coupling. The free electrons' damping isn't calculated, but taken as 0.1 eV. The transitions between bands are smeared by 0.1 eV, and their lifetimes, which would smooth peaks and dips, are left out.", "A reflectance is a flat surface's at normal incidence, and the colour is that of its mirror reflection in daylight. They and ε are means over polarisations. The film is free-standing and has that mean ε, and the sunlight is AM1.5G. The sphere is far smaller than the wavelength, and a value for a range is a mean over photon energy.", "The lowest plasmon is taken as the first energy at which ε₁ rises through zero with an ε₂ under 2, or under 5 if that zero is sharp. The strongest peak of energy loss can lie far higher. Over 8 eV ε₁ often grazes zero, so the plasmon can be many eV wide, and another zero could have counted. Its energy hasn't been tested against measurement."], "values": {"unscreened_plasma_energy_of_free_electrons_eV": 3.84, "least_unscreened_plasma_energy_over_polarisations_eV": 3.36, "polarisation_of_plasmon_and_onset": "along b", "lowest_plasmon_eV": 14.13, "interband_onset_eV": null, "reflectance_percent": {"450 nm": 43, "550 nm": 55, "633 nm": 57, "650 nm": 57}, "permittivity_at_633_nm": {"ε1": -4.3, "ε2": 12}, "interband_ε2": {"0.5 eV": 79, "0.75 eV": 61, "1 eV": 35, "1.25 eV": 22, "1.5 eV": 16, "2 eV": 12, "3 eV": 7.4, "5 eV": 6.8}, "plasmonic_quality_−ε1/ε2_at_633_nm": 0.35, "colour_CIELAB": {"L*": 79, "a*": -2, "b*": 12, "C*": 12}, "sunlight_absorbed_by_an_opaque_piece_percent": 40, "daylight_through_a_10_nm_film_percent": 36, "width_of_hyperbolic_range_eV": 0.0, "absorption_of_a_small_sphere_in_water_um2_per_um3": {"400 to 700 nm": 25, "700 to 1350 nm": 6.1}, "mean_interband_ε2_from_800_to_2500_nm": 41}, "structure": {"cell": {"a": 9.726, "b": 7.792, "c": 5.639}, "sites": [["Ca", "4c", 0, 0.1528, 0.25], ["Rh", "8e", 0.2904, 0, 0], ["Ga", "4c", 0, 0.5431, 0.25], ["Ga", "8g", 0.1825, 0.78, 0.25]], "relaxed_in": "r²SCAN", "starting_structure": "a calculated one from the Open Quantum Materials Database"}, "ground_state": {"method": "r²SCAN", "program": "dft", "energy_above_hull_meV_per_atom": 0, "magnetic_order": "none"}, "notes_on_the_results": {"notes": ["The free electrons' plasma energy is 3.84 eV (3.9 along a, 4.2 along b and 3.4 along c). The plasmon is given for light polarised along b, where the crystal conducts best. That polarisation's ε₁ first rises through zero at 3.72 eV, but with an ε₂ of 5.7 that is too damped to count as a plasmon. The lowest zero that is sharp, or has little loss, is the plasmon at 14.13 eV.", "For light polarised along b, the ε₂ of the transitions between bands is already over 1 at 0.3 eV, the lowest energy that is looked at, so no onset is given. A clear window, in which it stays under 1 just above the plasmon, is looked for only where the plasmon lies under 5 eV.", "At 633 nm, by axis, ε is −3.0 + 15i along a, −13 + 9.7i along b and 2.9 + 13i along c. Depending on the polarisation, it reflects 53% along a, 74% along b and 43% along c, a contrast of 31 points.", "The absorption of a small sphere of it in water has no strong, clear peak between 0.5 and 5 eV, but rises to 59 μm² per μm³ by 5 eV. The sphere's plasmon needs ε₁ near −3.5 and a small ε₂.", "From 4.60 eV to 6.96 eV, ε₁ is negative for one polarisation and positive for another, and that is the widest of several such stretches. But to count as hyperbolic it has to be larger in size than ε₂ in both, and no such range is 0.05 eV wide. Within that stretch it comes nearest at 5.43 eV, where ε is 0.57 + 6.2i along a, −1.2 + 5.9i along b and 1.9 + 9.2i along c."]}, "run_times": {"this_property": ["r²SCAN single point with independent-particle optics (12 atoms, 288 k-points, 144-point k-mesh for the optics, 178 bands, k·p interpolation between the k-points): 2.3 min on 4 vCPUs (AMD EPYC)."]}}